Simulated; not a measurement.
{"formula": "Sc3Cu4Zn2", "space_group": "C2/m", "property": "Bader charges", "method": {"name": "r²SCAN, with Bader's analysis of the density", "program": "our DFT code", "known_error": "In our tests on over 100 crystals, our DFT code's and VASP's mean charges of an element differed by 0.01 e in the median, and by about 0.3 e at most, in perchlorates, where our DFT code's match a calculation with all the electrons."}, "notes": ["Sites are numbered by element in the order of the structure's list, and are given only where an element's atoms differ by 0.05 e or more.", "A Bader charge is not an oxidation state: in a salt it's usually smaller, and in an alloy it also counts how the atoms share the space.", "Our own script averages the atoms' charges, and gives any maximum of the density on a bond between two like atoms of a non-metal or metalloid to those atoms.", "Electrons between the atoms, as in an electride, count as an atom's unless the density has a maximum there."], "structure": {"cell": {"a": 9.688, "b": 4.228, "c": 7.892, "beta": 117.78}, "sites": [["Sc", "2a", 0, 0, 0], ["Sc", "4i", 0.3494, 0, 0.3136], ["Cu", "4i", 0.0688, 0, 0.4023], ["Cu", "4i", 0.2682, 0, 0.934], ["Zn", "4i", 0.3558, 0, 0.6891]], "relaxed_in": "r²SCAN", "starting_structure": "a calculated one from the Alexandria database"}, "values": {"mean_charges_e": {"Sc": 1.54, "Cu": -0.88, "Zn": -0.56}, "charges_of_unlike_sites_e": {"Sc1": 1.58, "Sc2": 1.52, "Cu1": -0.83, "Cu2": -0.92}, "mean_basin_volumes_Å3": {"Sc": 11.4, "Cu": 18.2, "Zn": 17.9}}, "ground_state": {"method": "r²SCAN", "program": "our DFT code", "energy_above_hull_meV_per_atom": 35, "magnetic_order": "none"}, "run_times": {"this_property": ["Our DFT code, r²SCAN single point with Bader charges (9 atoms, 720 k-points): 19 s on 16 vCPUs (AMD EPYC)."]}}